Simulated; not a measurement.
{"formula": "Sr5Sb3Br", "space_group": "P6_3/mcm", "property": "electric field gradients and quadrupole couplings", "method": {"name": "r²SCAN+rVV10", "program": "dft", "known_error": "In our tests on 74 crystals, 83 quadrupole couplings of various elements lay typically 10% from the measured ones, and within 25% four times in five, though small ones can be far off."}, "notes": ["The gradients are for atoms at rest. Vzz is the tensor's principal value of largest size. A coupling is the size of eQVzz/h, for the isotope's tabulated quadrupole moment Q (Stone, IAEA, INDC(NDS)-0833, 2021). A site's number counts its element's sites in the structure's order.", "Spin–orbit coupling is left out, which can move the gradients at and beside Sb. In our tests it moved some heavy elements' by next to nothing, and Bi's in Bi₂Se₃ by over half.", "The remaining notes are on the crystal's structure and ground state.", "Without spin–orbit coupling, a narrow gap in r²SCAN+rVV10 of a compound of Sb, Te, Hg or Tl can be too wide as well as too narrow."], "structure": {"cell": {"a": 9.616, "c": 7.499}, "sites": [["Sr", "4d", "1/3", "2/3", 0], ["Sr", "6g", 0.2623, 0, 0.25], ["Sb", "6g", 0.6094, 0, 0.25], ["Br", "2b", 0, 0, 0]], "relaxed_in": "r²SCAN+rVV10", "starting_structure": "a guess, made by putting other elements into another crystal's structure, and relaxing or resizing it with learned potentials"}, "values": {"sites": {"Sr1": {"Vzz_1e21_V_per_m2": 1.39, "asymmetry": 0.0, "isotope": "87Sr", "quadrupole_coupling_size_MHz": 10.2, "highest_NQR_line_MHz": 1.71}, "Sr2": {"Vzz_1e21_V_per_m2": 4.74, "asymmetry": 0.51, "isotope": "87Sr", "quadrupole_coupling_size_MHz": 34.9, "highest_NQR_line_MHz": 5.7}, "Sb": {"Vzz_1e21_V_per_m2": -8.13, "asymmetry": 0.07, "isotope": "121Sb", "quadrupole_coupling_size_MHz": 107, "highest_NQR_line_MHz": 32.0}, "Br": {"Vzz_1e21_V_per_m2": 1.75, "asymmetry": 0.0, "Vzz_axis": "along c", "isotope": "79Br", "quadrupole_coupling_size_MHz": 13.1, "highest_NQR_line_MHz": 6.53}}}, "ground_state": {"method": "r²SCAN+rVV10", "program": "dft", "energy_above_hull_meV_per_atom": 0, "magnetic_order": "none"}, "notes_on_the_results": {"notes": ["By Löwdin's projections, Br's p orbital along the axis of Vzz holds 1.77 electrons, and the two across it 1.78 each on average. These counts move charge from anions to cations, so they compare only between sites with like neighbours, and to about 0.03 electron. In our tests an imbalance of under 0.2 electron followed the gradient poorly."]}, "run_times": {"this_property": ["r²SCAN+rVV10 single point with electric field gradients (18 atoms, 80 k-points): 45 s on 4 vCPUs (Intel Xeon).", "r²SCAN+rVV10 single point (18 atoms, 80 k-points): 47 s on 4 vCPUs (Intel Xeon).", "Together these used 6.1 vCPU-minutes."]}}